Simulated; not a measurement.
{"property": "how strain changes a hop's barrier", "host": "β-Ga2O3", "formula": "Ga2O3", "defect": "an interstitial Ca", "symbol": "Ca_i", "method": "Plane-wave PAW DFT, in a supercell of 170 sites with one k-point away from Γ, Gaussian smearing of 0.01 eV and no symmetry, at 0 K and without vibrations, dispersion or spin–orbit coupling. The starts are the lowest form and the highest saddle of the lowest path for long-range travel that a search with elastic bands had found in r²SCAN, without strain and with an older build. r²SCAN relaxed the atoms to 0.005 eV/Å without strain, and to 0.01 at each strain of the series. The saddle, to twice those forces, came from a minimum-mode search that tested its curvature and order once but not its ends, and was mostly followed by relaxations across that mode and our own Newton steps along it. HSE06 and PBEsol each moved the atoms again, without strain. Each method has its own lattice and elastic constants, and its cutoff's middle is 570 eV in r²SCAN, 510 eV in HSE06 and 510 eV in PBEsol. Each relaxed cell was searched for lower electronic states. A strained one starts from the unstrained structure and magnetic order, so another form may come lower under strain. Dipoles come from the stress less the perfect supercell's, averaged over the defect's own symmetry. Charged formation energies have Kumagai and Oba's correction, with r²SCAN's static permittivity and its slope in the strain. Their dipoles take the band edge's own slope, in place of the program's estimated offset. A barrier is a plain difference of energies.", "known_error": "This kind missed its check against measurements. The main methods missed five measured migration volumes, all small, by 93% of their mean size on average. Only one was in a host with a gap, germanium, where r²SCAN has the right sign but over twice the size. No saddle's anisotropy was checked. A migration volume can depend on the supercell's size, mostly in oxides and Ge. In r²SCAN a larger supercell changed 13 of 77 migration volumes by over 10% and 0.5 Å³, with a median of 19% among those. Ten of them were among the 32 in oxides, and two among the five in Ge.", "definitions": "Strain and stress are positive in tension. The conventional cell's a lies along x and its b in the plane of x and y, and tensors are listed as xx, yy, zz, yz, xz and xy. The elastic dipole is minus the formation energy's slope in the strain, with the atoms' chemical potentials fixed. The relaxation volume is that energy's slope in the pressure, where 1 Å³ is 6.24 meV/GPa. It's the crystal's change of volume at a fixed number of sites. An atom's listed neighbours are only its nearest, and may leave out bonds that are over about a tenth longer. A charged defect's values depend on where its electrons go, and have the Fermi level tied to the valence band's top unless they name the conduction band. Where a strain splits either edge, dipoles and slopes take its mean. The barrier is the saddle's energy over the lowest form's, which needn't lie beside it, and leaves out the defect's formation. The migration dipole is the saddle's less the mean over the lowest form's orientations, and a positive migration volume means that pressure raises the barrier. Under biaxial strain the crystal is a film on the named plane with a free face, and under uniaxial stress a bar along the named direction with free sides, both by linear elasticity.", "notes": ["Another saddle on the path lay within 0.15 eV of this one, and could become the highest under strain.", "This charge needn't be the stable one at a given Fermi level.", "The series changes the barrier by more than the margin at which the search met another form. No such rival was strained, so at the larger strains this needn't be the barrier to travel.", "Without strain, one such path runs only along one line, or any equivalent one, and the search found none as low that spreads further.", "In r²SCAN a first series tipped the lowest form into a form that is 0.30 eV lower even without strain, and all its values are for that form.", "At a biaxial strain of -2% in r²SCAN, the saddle may have changed its form, as an atom moved 0.32 Å."], "host_crystal": {"space_group": "C2/m", "a_b_c_Å": {"r²SCAN": [12.256, 3.04, 5.809], "HSE06": [12.279, 3.042, 5.808], "PBEsol": [12.279, 3.047, 5.81]}, "β_in_r²SCAN_degrees": 103.8, "volume_per_atom_Å3": {"r²SCAN": 10.51, "HSE06": 10.53, "PBEsol": 10.56}, "bulk_modulus_GPa": {"r²SCAN": 181, "HSE06": 181, "PBEsol": 168}, "elastic_constants_in_r²SCAN_GPa": {"C11": 243, "C12": 126, "C13": 138, "C15": -20, "C22": 355, "C23": 84, "C25": 13, "C33": 355, "C35": 9, "C44": 55, "C46": 19, "C55": 74, "C66": 99}, "band_gap_eV": {"r²SCAN": 3.02, "HSE06": 4.19, "PBEsol": 2.23}, "gap_under_pressure_meV_per_GPa": {"r²SCAN": 45.0, "HSE06": 46.3, "PBEsol": 45.6}}, "lowest_form": {"charge": 2, "net_spin_μB": 0, "structure_in_r²SCAN": {"point_group_within_0.1_Å": "m", "in_words": "One Ca has 3 O at 2.05 to 2.18 Å, 4 O at 2.41 to 2.60 Å and 1 Ga at 2.70 Å, and lies 0.71 Å from a site of Ga, which in the perfect crystal has 6 neighbours at a mean 2.00 Å. One Ga lies between the sites, with 3 O at 1.83 to 1.89 Å, 1 O at 2.08 Å and 1 Ga at 2.55 Å. One Ga lies between the sites, with 4 O at 1.76 to 1.88 Å. A site of Ga, which in the perfect crystal has 4 neighbours at a mean 1.84 Å, is empty, with 4 O at 1.77 to 1.90 Å from its middle. The host's other largest moves are O by 0.55 Å and O by 0.31 Å.", "nearest_atoms_Å": ["Ga 1.85 0.01 0.78", "Ca -2.62 -0.01 0.59", "Ga -0.42 0.01 -0.97", "O 0.78 0.01 -2.26", "O -0.04 0.01 0.86", "O 2.26 -1.50 -0.17", "O 2.28 1.52 -0.16", "O -1.60 -1.46 -1.03", "O -1.61 1.47 -1.05", "O -4.38 0.00 -0.45", "O 3.77 0.01 1.57", "O -2.20 1.78 1.76", "O -2.19 -1.79 1.78", "Ga 2.78 -0.01 3.16", "O -4.40 -0.01 2.44"]}, "Bader_charges_and_volumes_in_r²SCAN": "Ca +1.54 e and 10.3 Å³; Ga +1.97 e and 7.1 Å³; Ga +1.89 e and 8.3 Å³; the perfect host's Ga +1.99 e and 7.7 Å³; the perfect host's O -1.33 e and 12.4 Å³", "elastic_dipole_eV": {"r²SCAN": [18.4, 14.7, 30.9, 0.0, 3.9, 0.0], "HSE06": [19.4, 15.1, 31.0, 0.0, 4.2, 0.0], "PBEsol": [16.5, 12.7, 28.6, 0.0, 3.4, 0.0]}, "relaxation_volume_Å3": {"r²SCAN": 18.5, "HSE06": 19.0, "PBEsol": 17.9}, "relaxation_volume_with_the_Fermi_level_at_the_conduction_band_Å3": {"r²SCAN": 32.9, "HSE06": 33.8, "PBEsol": 32.5}}, "saddle": {"charge": 2, "net_spin_μB": 0, "structure_in_r²SCAN": {"point_group_within_0.1_Å": "1", "in_words": "One Ca lies between the sites, with 6 O at 2.10 to 2.43 Å, 3 Ga at 2.65 to 2.80 Å and 2 Ga at 3.00 to 3.04 Å. One Ga lies between the sites, with 4 O at 1.80 to 1.94 Å and 1 Ga at 2.56 Å. A site of Ga, which in the perfect crystal has 4 neighbours at a mean 1.84 Å, is empty, with 4 O at 1.78 to 2.09 Å from its middle. The host's other largest moves are Ga by 0.68 Å, O by 0.35 Å and O by 0.32 Å.", "nearest_atoms_Å": ["Ga 1.16 -0.53 -0.40", "Ca -1.16 0.87 0.07", "O 1.04 1.07 0.64", "O 1.08 -1.94 0.72", "O -0.29 -0.36 -1.52", "O 3.09 -0.36 -0.25", "O -1.53 -0.36 1.76", "O -3.22 1.17 -0.24", "O -1.33 2.64 1.57", "O -0.32 2.62 -1.41", "Ga 3.03 -0.32 -2.13", "Ga 0.65 2.80 0.15", "Ga -3.41 -0.43 1.11", "Ga -3.31 2.74 1.00", "Ga -1.55 1.15 3.07", "O 2.93 2.73 -0.17"]}, "Bader_charges_and_volumes_in_r²SCAN": "Ca +1.52 e and 10.1 Å³; Ga +1.93 e and 7.2 Å³", "elastic_dipole_eV": {"r²SCAN": [31.3, 18.0, 24.9, -1.4, -3.0, 0.1], "HSE06": [31.9, 18.2, 24.4, -1.6, -3.0, 0.1], "PBEsol": [28.3, 16.5, 23.2, -1.3, -2.3, 0.1]}, "relaxation_volume_Å3": {"r²SCAN": 22.8, "HSE06": 22.9, "PBEsol": 22.4}, "relaxation_volume_with_the_Fermi_level_at_the_conduction_band_Å3": {"r²SCAN": 37.2, "HSE06": 37.7, "PBEsol": 37.0}}, "hop": {"largest_moves_between_its_ends": "Ga by (0.9, 0.0, -0.7) Å", "barrier_eV": {"r²SCAN": 0.9, "HSE06": 0.85, "PBEsol": 0.74}, "migration_dipole_eV": {"r²SCAN": [12.9, 3.4, -6.0, -1.4, -6.9, 0.1], "HSE06": [12.5, 3.1, -6.6, -1.6, -7.2, 0.1], "PBEsol": [11.8, 3.8, -5.4, -1.3, -5.7, 0.1]}, "migration_volume_Å3": {"r²SCAN": 4.3, "HSE06": 3.9, "PBEsol": 4.6}, "slopes_of_the_barrier": {"meV_per_%_of_biaxial_strain": {"(0 0 1)": {"r²SCAN": -189, "HSE06": -186, "PBEsol": -182}}, "meV_per_%_of_strain_under_uniaxial_stress": {"[1 0 0]": {"r²SCAN": -114, "HSE06": -113, "PBEsol": -105}}}, "classical_rates_with_an_assumed_prefactor_of_1e13_per_s": {"at_400_°C": {"log10_of_hops_per_s": {"r²SCAN": 6.3, "HSE06": 6.6, "PBEsol": 7.5}, "factor_at_1_GPa_of_pressure": {"r²SCAN": 0.63, "HSE06": 0.66, "PBEsol": 0.61}, "range_of_the_methods_in_decades": 1.2}, "at_1000_°C": {"log10_of_hops_per_s": {"r²SCAN": 9.5, "HSE06": 9.6, "PBEsol": 10.1}, "factor_at_1_GPa_of_pressure": {"r²SCAN": 0.78, "HSE06": 0.8, "PBEsol": 0.77}, "range_of_the_methods_in_decades": 0.6}}}, "agreement_of_the_methods": "Each of the defect's volumes and slopes has 3 methods. Of the 7 that aren't close to zero, they agree on every sign, and their range is a median 4% of the largest size.", "series_in_r²SCAN": {"hydrostatic_pressure": {"volume_change_%": [-1.5, 0.0, 1.5], "pressure_GPa": [2.8, 0.0, -2.63], "lowest_form": {"mean_distance_from_Ca_to_its_3_nearest_O_Å": [2.126, 2.135, 2.144]}, "saddle": {"mean_distance_from_Ca_to_its_5_nearest_O_Å": [2.196, 2.208, 2.219]}, "barrier_eV": [0.972, 0.896, 0.827]}, "biaxial_strain_on_(0 0 1)": {"strain_%": [-2.0, -1.0, 0.0, 1.0, 2.0], "stress_GPa": [-6.97, -3.54, 0.0, 3.55, 7.05], "volume_change_per_unit_strain": 1.37, "lowest_form": {"mean_distance_from_Ca_to_its_3_nearest_O_Å": [2.12, 2.127, 2.135, 2.144, 2.155]}, "saddle": {"mean_distance_from_Ca_to_its_5_nearest_O_Å": [2.187, 2.196, 2.208, 2.221, 2.236]}, "barrier_eV": [1.245, 1.084, 0.896, 0.712, 0.55]}, "uniaxial_stress_along_[1 0 0]": {"strain_%": [-1.0, 0.0, 1.0], "stress_GPa": [-1.54, 0.0, 1.56], "volume_change_per_unit_strain": 0.38, "lowest_form": {"mean_distance_from_Ca_to_its_3_nearest_O_Å": [2.133, 2.135, 2.137]}, "saddle": {"mean_distance_from_Ca_to_its_5_nearest_O_Å": [2.203, 2.208, 2.213]}, "barrier_eV": [1.013, 0.896, 0.785]}}, "run_times": ["r²SCAN relaxation and search for lower states of the perfect supercell, in the DFT code (170 atoms): 139 s on 8 vCPUs (AMD EPYC).", "r²SCAN relaxation and search for lower states, in the DFT code, 2 runs (171 atoms): 196 to 771 s each on 8 vCPUs (AMD EPYC, Intel Xeon).", "r²SCAN relaxations and searches for lower states under strain of the perfect supercell, in the DFT code, 3 runs (170 atoms): 254 to 506 s each on 8 vCPUs (AMD EPYC).", "r²SCAN relaxations and searches for lower states under strain, in the DFT code, 2 runs (171 atoms): 3,900 to 4,021 s each on 8 vCPUs (Intel Xeon).", "r²SCAN saddle search and search for lower states, in the DFT code (171 atoms): 615 s on 8 vCPUs (AMD EPYC).", "r²SCAN saddle searches and searches for lower states under strain, in the DFT code (171 atoms): 4,459 s on 8 vCPUs (Intel Xeon).", "HSE06 relaxation and search for lower states of the perfect supercell, in the DFT code (170 atoms): 29 s on one H200.", "HSE06 relaxation and search for lower states, in the DFT code (171 atoms): 1,243 s on 16 vCPUs (Intel Xeon).", "HSE06 saddle search and search for lower states, in the DFT code (171 atoms): 1,102 s on 16 vCPUs (AMD EPYC).", "PBEsol relaxation and search for lower states of the perfect supercell, in the DFT code (170 atoms): 99 s on 8 vCPUs (AMD EPYC).", "PBEsol relaxation and search for lower states, in the DFT code (171 atoms): 128 s on 8 vCPUs (Intel Xeon).", "PBEsol saddle search and search for lower states, in the DFT code (171 atoms): 155 s on 8 vCPUs (Intel Xeon)."]}